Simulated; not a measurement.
{"formula": "Sc14MgZr", "space_group": "Amm2", "property": "relaxed structure and formation energy", "method": {"name": "r²SCAN", "program": "dft", "known_error": "On alloys and other crystals with few anions or none in our tests, it missed measured formation enthalpies by 0.05 eV per atom and volumes by 1.5% on average. Its competing phases and elements may have used any of our builds. Put on one zero, their energies agreed within 0.13 meV per atom in nine of ten, but about one magnetic run in fifty ended in another state."}, "notes": ["A learned potential took the relaxation's first steps, and DFT finished it. No distortion of lower symmetry was looked for, except any that an order of spins or orbitals brings, so the crystal may be unstable against one.", "The hull is built from a list of measured and predicted phases of these elements, in the same method. Most of those were relaxed by a learned potential and then loosely by DFT, which in a few left the potential's cell as it was.", "In our tests the cohesive energies of 22 transition metals missed by 0.4 eV per atom on average, and a compound carries its elements' errors in proportion.", "The states at the Fermi level are averaged over about 0.1 eV.", "A label such as Sc1 counts that element's sites, in the structure's order.", "The formation energy is relative to hcp Sc (ferromagnetic in r²SCAN, unlike the real metal; the moments lower that metal by about 40 meV per Sc atom), hcp Mg and ω-Zr (lower in r²SCAN than its usual form).", "Our list of phases has no other structure of this formula, so none was compared."], "caution": "Some of these results are doubtful; see the notes after them.", "structure": {"cell": {"a": 10.043, "b": 7.779, "c": 10.075}, "sites": [["Sc", "2a", 0, 0, 0], ["Sc", "2a", 0, 0, 0.4481], ["Sc", "4c", 0.2305, 0, 0.2202], ["Sc", "4c", 0.2763, 0, 0.6589], ["Sc", "4d", 0, 0.2036, 0.7207], ["Sc", "4e", 0.5, 0.2101, 0.1654], ["Sc", "8f", 0.2525, 0.2183, 0.9406], ["Mg", "2b", 0.5, 0, 0.8936], ["Zr", "2b", 0.5, 0, 0.4309]], "relaxed_in": "r²SCAN", "before_relaxation": {"source": "a calculated one from the Alexandria database", "space_group": "Amm2", "cell": {"a": 9.946, "b": 7.736, "c": 10.043}, "sites": [["Sc", "2a", 0, 0, 0], ["Sc", "2a", 0, 0, 0.4457], ["Sc", "4c", 0.2306, 0, 0.2184], ["Sc", "4c", 0.2759, 0, 0.6551], ["Sc", "4d", 0, 0.2012, 0.7173], ["Sc", "4e", 0.5, 0.2093, 0.1607], ["Sc", "8f", 0.2516, 0.215, 0.9399], ["Mg", "2b", 0.5, 0, 0.8883], ["Zr", "2b", 0.5, 0, 0.4283]]}}, "values": {"formation_energy_eV_per_atom": 0.059, "energy_above_hull_meV_per_atom": 67, "cohesive_energy_eV_per_atom": 3.93, "band_gap_eV": 0.0, "states_at_fermi_level_per_eV_per_atom": 0.89, "unenhanced_sommerfeld_coefficient_mJ_per_K2_per_mol_of_atoms": 2.1, "density_g_per_cm3": 3.14, "volume_Å3_per_atom": 24.6, "magnetic_order": "ferrimagnetic", "kind_of_order_is_decided_in_this_method": false, "net_moment_μB_per_formula_unit": 2.06, "dimensions_of_bonding": 3, "is_polar": true, "nearest_neighbours_Å": {"Sc–Mg": 3.05, "Sc–Sc": 3.11, "Sc–Zr": 3.13}, "neighbours": {"Sc1": "10 Sc at 3.11 to 3.23 Å", "Sc2": "12 Sc at 3.17 to 3.49 Å", "Sc3": "10 Sc at 3.13 to 3.30 Å and 1 Zr at 3.44 Å", "Sc4": "9 Sc at 3.11 to 3.49 Å, 1 Zr at 3.21 Å and 1 Mg at 3.26 Å", "Sc5": "11 Sc at 3.17 to 3.37 Å", "Sc6": "2 Zr at 3.13 and 3.27 Å, 9 Sc at 3.18 to 3.76 Å and 2 Mg at 3.19 and 3.22 Å", "Sc7": "1 Mg at 3.05 Å, 11 Sc at 3.11 to 3.84 Å and 1 Zr at 3.31 Å", "Mg": "10 Sc at 3.05 to 3.26 Å", "Zr": "12 Sc at 3.13 to 3.44 Å"}, "shortest_distances_of_other_pairs_Å": {"Mg–Zr": 3.91}, "lowest_mixture_of_other_formulas": [{"formula": "Sc", "share_of_atoms": 0.75}, {"formula": "Sc2MgZr", "space_group": "P4/mmm", "share_of_atoms": 0.25, "formation_energy_eV_per_atom": -0.032, "structure_is_from": "OQMD"}], "energy_above_that_mixture_meV_per_atom": 67}, "notes_on_the_results": {"notes": ["The magnetic order is undecided, since the lowest states are too close to rank with confidence. DFT often gives a metal weak moments that the real one lacks, so this one's may not be real."]}, "run_times": {"relaxation_and_ground_state": ["The learned potential PET-MAD, first guess at the structure, which DFT may not use (16 atoms): 23 s on 4 vCPUs (AMD EPYC).", "r²SCAN single point, 2 runs (16 atoms): 29 s (96 k-points, light settings) and 2.1 min (32 k-points, spin-polarised) on 4 vCPUs (Intel Xeon).", "r²SCAN single point, 63 runs (spin-polarised): from 16 s to 4.8 min (both of those: 16 atoms, 96 k-points, light settings) on 16 vCPUs, summing to 85 min.", "r²SCAN relaxation, 3 runs (spin-polarised): from 40 s (16 atoms, 96 k-points, 2 steps) to 3.8 min (32 atoms, 54 k-points, 5 steps) on 16 vCPUs, summing to 5.5 min.", "r²SCAN single point, 4 runs (16 atoms, 96 k-points, spin-polarised, light settings): 2.1 to 12 min each on 16 vCPUs, summing to 24 min.", "r²SCAN single point with band energies (16 atoms, 240 k-points, bands at 133 k-points, spin-polarised): 3.5 min on 16 vCPUs (Intel Xeon).", "Together these used 32 vCPU-hours."]}}